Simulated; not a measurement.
{"formula": "InCl4", "space_group": "C2/m", "property": "Bader charges", "method": {"name": "r²SCAN+rVV10, with Bader's analysis of the density", "program": "our DFT code", "known_error": "In our tests on over 100 crystals, our DFT code's and VASP's mean charges of an element differed by 0.01 e in the median, and by about 0.3 e at most, in perchlorates, where our DFT code's match a calculation with all the electrons."}, "notes": ["Sites are numbered by element in the order of the structure's list, and are given only where an element's atoms differ by 0.05 e or more.", "A Bader charge is not an oxidation state: in a salt it's usually smaller, and in an alloy it also counts how the atoms share the space.", "Our own script averages the atoms' charges, and gives any maximum of the density on a bond between two like atoms of a non-metal or metalloid to those atoms.", "The remaining notes are on the crystal's structure and ground state.", "The gap of a halide in r²SCAN+rVV10 is typically 25 to 35% too narrow, by our tests."], "values": {"mean_charges_e": {"In": 1.74, "Cl": -0.44}, "charges_of_unlike_sites_e": {"Cl1": -0.58, "Cl2": 0.0, "Cl3": -0.58}, "mean_basin_volumes_Å3": {"In": 13.5, "Cl": 30.5}}, "structure": {"cell": {"a": 6.423, "b": 11.093, "c": 8.85, "beta": 101.52}, "sites": [["In", "4g", 0, 0.1674, 0], ["Cl", "4i", 0.1036, 0, 0.835], ["Cl", "4i", 0.349, 0, 0.5114], ["Cl", "8j", 0.1318, 0.3229, 0.8326]], "relaxed_in": "r²SCAN+rVV10", "starting_structure": "a calculated one from the Open Quantum Materials Database"}, "ground_state": {"method": "r²SCAN+rVV10", "program": "our DFT code", "energy_above_hull_meV_per_atom": 36, "magnetic_order": "none"}, "notes_on_the_results": {"notes": ["The basins leave out 12% of the cell, where the density is under 0.001 electrons per bohr³."]}, "run_times": {"this_property": ["Our DFT code, r²SCAN+rVV10 single point with Bader charges (10 atoms, 144 k-points): 15 s on 16 vCPUs (Intel Xeon)."]}}